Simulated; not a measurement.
{"formula": "Ba3HfRu2O9", "space_group": "P6_3/mmc", "property": "Mössbauer parameters", "of": {"nucleus": "99Ru"}, "method": {"name": "r²SCAN", "program": "dft", "known_error": "In our tests its isomer shifts missed 11 measured ones by 0.06 mm/s on average, of a range of 1.9."}, "notes": ["The parameters are for atoms at rest. Velocities are for the γ ray of 89.4 keV. The coupling is eQVzz, for the excited level's tabulated quadrupole moment Q of +231 mb (Stone, IAEA, INDC(NDS)-0833, 2021).", "The hyperfine field rests on the calculated magnetic order, leaves out its orbital and dipolar parts, which can be as large, and isn't given as a value. In our tests on two oxides, with parallel spins, it was 0.9 and 2.9 times the measured one.", "The isomer shift is against Ru metal, from the density at the nucleus by a straight line that is fitted to the measured shifts of 11 sites. Four of those are complex ions, which we calculated in salts of our own choice. We haven't compared this nucleus's calculated couplings with measured ones.", "Spin–orbit coupling is left out, which can move the gradients at and beside Hf. In our tests it moved some heavy elements' by next to nothing, and Bi's in Bi₂Se₃ by over half.", "The gradients are those of the magnetic state, whose order, uneven filling of the orbitals or slight distortion can give a site a gradient or an asymmetry that the structure's symmetry forbids.", "The gradient at Ru depends on how its open d shell is filled, which spin–orbit coupling, left out here, can change. In our tests on four salts of Fe with nearly degenerate d orbitals, the splittings were mostly 1.6 to 3 times too large.", "The remaining notes are on the crystal's structure and ground state.", "Without a U, r²SCAN can turn an insulating oxide or halide with moments into a metal.", "The magnetic orders were compared without spin–orbit coupling, which is strong on Ru, and can change which is lowest.", "r²SCAN can give a metal moments that are too large, or that the real one lacks, and can choose the wrong order."], "values": {"sites": {"Ru": {"isomer_shift_mm_per_s": -0.26, "quadrupole_coupling_mm_per_s": 0.78, "Vzz_1e21_V_per_m2": 10.0, "asymmetry": 0.03, "Vzz_axis": "along c", "contact_hyperfine_field_T": null}}}, "structure": {"cell": {"a": 5.791, "c": 14.282}, "sites": [["Ba", "2b", 0, 0, 0.25], ["Ba", "4f", "1/3", "2/3", 0.0912], ["Hf", "2a", 0, 0, 0], ["Ru", "4f", "1/3", "2/3", 0.6634], ["O", "6h", 0.5111, 0.0222, 0.25], ["O", "12k", 0.1695, 0.339, 0.5828]], "relaxed_in": "r²SCAN", "starting_structure": "a guess, made by putting other elements into another crystal's structure, and relaxing or resizing it with learned potentials"}, "ground_state": {"method": "r²SCAN", "program": "dft", "energy_above_hull_meV_per_atom": 8, "magnetic_order": "antiferromagnetic"}, "notes_on_the_results": {"notes": ["At Ru the calculation gives a contact hyperfine field of size 13.2 T.", "By Löwdin's projections, Ru's d orbitals hold 6.31 electrons, and dxy + dx²−y² − (dxz + dyz)/2 − dz² is +0.28, with z along the axis of Vzz. These counts move charge from anions to cations, so they compare only between sites with like neighbours, and to about 0.03 electron. A positive imbalance makes Vzz more positive, but uneven p orbitals, which aren't counted, often outweigh it.", "The remaining notes are on the crystal's structure and ground state.", "Spin–orbit coupling takes the ground state's density of states at the Fermi level from 0.14 to 0.19 per eV per atom."]}, "run_times": {"this_property": ["r²SCAN single point with electric field gradients, 2 runs (60 atoms, spin-polarised): 2.4 min (60 k-points) and 5.0 min (126 k-points) on 16 vCPUs (AMD EPYC).", "r²SCAN single point (60 atoms, 120 k-points, spin-polarised): 6.7 min on 16 vCPUs (AMD EPYC).", "Together these used 3.8 vCPU-hours."]}}